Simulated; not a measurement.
{"material": "amorphous C₅₈H₃₇Si₅ at 2.459 g/cm³", "family": "covalent amorphous films", "design": {"base": "C", "second": "Si", "second_percent": 5, "third": "H", "third_percent": 37, "fourth": null, "fourth_percent": 0, "packing": 98}, "nominal_atomic_percent": {"C": 58.0, "H": 37.0, "Si": 5.0}, "method": "One cell of this glass, which learned potentials quenched from the melt and DFT then relaxed. One cell's values scatter about the glass's. Springs hindered gas molecules from forming while it was hot, and where there is Si they also hinder any O from bonding to C or H. The density is an input. So fast a quench leaves far more dangling bonds than a real film has, and the composition may really crystallise or unmix. VASP then calculated the cells in r²SCAN+rVV10 at one k-point, without spin. A cell counts as relaxed if no force is over 0.15 eV/Å. A learned potential proposes how the ions follow a strain or a field, and directions in which it slides are pinned. That can leave one cell's modulus a fifth too high. The moduli are Voigt's averages, an upper bound. Neighbours are counted within 0.4 Å of the sum of their covalent radii but not across four-membered rings, and their means are over the atoms other than hydrogen. The mean bond length averages each kind of bond's median, and leaves out bonds to hydrogen. The formation energy is from the elements' crystals and molecules, whose runs had their own cutoff and k-meshes, with no correction. The electrons' responses are plain r²SCAN's. The spectrum is of independent electrons on a finer mesh, with the empty bands raised by HSE06's shift. The index is at 633 nm, from ε∞ in a finite field, with that spectrum's dispersion. A defect's absorption can pull a cell's index below √ε∞.", "check_against_measurements": {"summary": "Against measurements on deposited films, at their measured densities, this method's mean error, and its root-mean-square error in a change, were: Young's modulus 15% high and 31% (9 cases, and 4 with no value); index 31% high and 76% (10 cases, and 7 with no value); dielectric constant κ 4% low and 23% (13 cases, and 1 with no value). Over amorphous materials of all sorts, they were 1% high and 2% for 50 bond lengths, and 1% high and 13% for 53 coordination numbers. The index did no better than predicting no change. No formation energy or thermal conductivity was compared.", "properties": {"Young's modulus": {"bar": "missed, with an error in a change of 31%, against a bar of 22% and 143% for predicting no change", "least_change_taken_as_resolved": "37%"}, "dielectric constant κ": {"bar": "missed, with an error in a change of 23%, against a bar of 15% and 40% for predicting no change", "least_change_taken_as_resolved": "27%"}, "mean bond length": {"bar": "missed, with an error in a change of 2.7% among films, against a bar of 2% and 22% for predicting no change", "least_change_taken_as_resolved": "4%"}, "mean coordination number": {"bar": "missed, with an error in a change of 13% (15% among films), against a bar of 10% and 69% for predicting no change", "least_change_taken_as_resolved": "17%"}}, "failed": {"refractive index": "an error in a change of 76%, against a bar of 3.5% and 18% for predicting no change"}}, "atoms_in_the_cell": {"C": 79, "H": 50, "Si": 7}, "density_g_per_cm3": 2.459, "youngs_modulus_gpa": 273.833, "mean_coordination": 3.721, "mean_bond_length_angstrom": 1.576, "formation_energy_ev_per_atom": 0.278, "pressure_gpa": 22.623, "bulk_modulus_gpa": 211.871, "shear_modulus_gpa": 106.584, "hse06_gap_between_levels_at_gamma_ev": 0.297, "failures": ["It gave no response to a field. Its gap in r²SCAN is under 0.25 eV, which is too narrow for a finite field."], "structure_from_the_learned_potential": {"cubic_cell_side_angstrom": 9.312, "positions_angstrom": {"C": [[3.019, 2.394, 2.188], [4.171, 6.506, 8.067], [1.848, 3.584, 4.479], [1.817, 6.303, 2.975], [6.211, 4.889, 2.622], [8.097, 1.632, 8.904], [6.849, 8.562, 5.422], [2.003, 8.761, 6.632], [1.633, 1.589, 5.71], [8.95, 4.826, 1.669], [5.879, 8.732, 1.125], [6.784, 5.114, 4.043], [8.779, 4.849, 5.35], [6.399, 4.205, 5.215], [5.617, 8.668, 6.34], [7.681, 4.23, 6.226], [7.681, 0.83, 7.718], [6.097, 3.389, 2.106], [4.154, 3.949, 8.1], [8.452, 3.454, 1.373], [8.201, 4.574, 3.997], [2.234, 9.291, 2.873], [2.862, 6.538, 8.809], [8.962, 5.287, 3.024], [4.002, 4.798, 4.79], [3.202, 2.867, 0.76], [0.881, 5.114, 0.927], [1.979, 5.555, 8.122], [4.829, 5.209, 8.463], [1.376, 8.081, 7.616], [1.044, 2.45, 4.783], [0.061, 6.258, 5.171], [1.905, 5.938, 1.652], [2.502, 8.306, 3.989], [0.517, 6.263, 3.651], [3.033, 6.307, 0.923], [9.249, 4.322, 8.03], [1.788, 0.889, 9.251], [9.049, 2.14, 4.331], [1.246, 0.295, 5.814], [2.706, 4.262, 7.755], [2.989, 6.91, 3.618], [8.57, 0.89, 4.69], [2.592, 2.054, 6.731], [7.492, 1.318, 2.079], [6.933, 0.361, 3.026], [5.087, 7.636, 0.607], [0.066, 7.653, 7.587], [5.108, 4.515, 5.832], [6.94, 9.019, 8.304], [4.481, 2.895, 9.287], [5.884, 8.386, 7.76], [7.972, 3.083, 3.807], [3.345, 1.021, 2.75], [5.775, 3.238, 0.655], [4.127, 6.984, 1.455], [9.031, 6.728, 8.65], [0.571, 3.257, 7.545], [7.209, 8.893, 0.414], [5.062, 7.548, 8.565], [4.701, 3.418, 6.774], [4.166, 7.181, 2.79], [2.901, 9.195, 9.16], [2.067, 2.357, 9.219], [2.176, 7.903, 8.834], [1.973, 2.968, 7.811], [5.236, 7.903, 3.404], [7.531, 2.788, 2.364], [0.628, 5.442, 8.782], [6.061, 8.754, 2.557], [3.662, 2.694, 5.953], [7.695, 0.91, 0.809], [7.145, 0.491, 4.511], [6.224, 1.637, 4.882], [3.355, 6.174, 4.899], [6.756, 2.923, 4.624], [0.038, 9.24, 5.276], [7.791, 4.452, 7.734], [3.063, 3.692, 5.025]], "H": [[5.282, 1.468, 4.343], [1.597, 8.095, 4.515], [4.793, 8.053, 6.006], [7.12, 6.674, 6.769], [3.18, 8.747, 4.708], [5.555, 2.79, 7.024], [1.966, 2.586, 2.404], [3.03, 3.94, 0.891], [3.966, 6.584, 7.014], [5.385, 0.37, 0.829], [3.067, 8.882, 6.693], [1.094, 0.681, 8.442], [4.402, 4.689, 3.787], [1.192, 2.755, 0.393], [3.659, 0.142, 8.427], [4.226, 0.621, 2.267], [6.631, 6.086, 0.165], [3.645, 1.203, 3.782], [8.557, 0.541, 7.15], [2.064, 8.731, 1.965], [3.419, 9.135, 0.785], [1.384, 4.16, 0.909], [1.773, 5.999, 7.156], [5.81, 5.159, 8.01], [0.931, 6.333, 5.808], [0.016, 2.527, 6.986], [0.339, 4.253, 5.536], [2.744, 4.434, 6.676], [5.188, 0.357, 6.346], [5.002, 5.224, 0.223], [4.093, 1.894, 5.366], [5.371, 2.896, 2.753], [4.851, 8.494, 4.23], [7.988, 3.181, 6.172], [1.453, 7.838, 0.345], [4.631, 1.936, 8.764], [5.264, 5.427, 6.375], [5.928, 1.607, 5.918], [2.475, 6.11, 5.521], [1.542, 4.297, 3.739], [1.213, 0.674, 0.841], [9.31, 2.79, 1.325], [5.235, 5.335, 2.492], [5.734, 6.576, 5.592], [4.033, 6.83, 5.415], [3.538, 3.116, 2.805], [3.01, 1.21, 7.248], [9.153, 1.825, 8.899], [7.056, 1.397, 7.038], [1.297, 0.502, 3.073]], "Si": [[8.564, 7.598, 3.098], [7.429, 5.936, 1.653], [7.366, 3.287, 9.141], [8.504, 7.809, 5.968], [6.509, 6.966, 4.432], [7.374, 6.156, 8.157], [8.661, 7.785, 0.862]]}}, "structure_relaxed_by_dft": {"cubic_cell_side_angstrom": 9.312, "positions_angstrom": {"C": [[2.998, 2.424, 2.186], [4.17, 6.5, 8.083], [1.859, 3.573, 4.484], [1.826, 6.277, 3.0], [6.201, 4.883, 2.648], [8.114, 1.624, 8.906], [6.869, 8.556, 5.441], [2.053, 8.699, 6.573], [1.659, 1.561, 5.703], [8.948, 4.822, 1.65], [5.854, 8.797, 1.118], [6.794, 5.082, 4.065], [8.788, 4.822, 5.348], [6.407, 4.186, 5.229], [5.631, 8.661, 6.338], [7.69, 4.18, 6.216], [7.642, 0.855, 7.719], [6.106, 3.412, 2.125], [4.152, 3.946, 8.117], [8.473, 3.436, 1.381], [8.206, 4.562, 3.998], [2.222, 9.295, 2.842], [2.858, 6.544, 8.806], [8.927, 5.317, 3.005], [4.01, 4.81, 4.815], [3.196, 2.88, 0.757], [0.888, 5.105, 0.928], [1.976, 5.56, 8.125], [4.817, 5.202, 8.494], [1.393, 8.074, 7.58], [1.053, 2.43, 4.79], [0.066, 6.233, 5.187], [1.896, 5.941, 1.659], [2.503, 8.309, 3.959], [0.549, 6.228, 3.679], [3.011, 6.354, 0.932], [9.26, 4.307, 8.036], [1.783, 0.898, 9.226], [9.061, 2.134, 4.335], [1.285, 0.264, 5.78], [2.71, 4.268, 7.75], [3.003, 6.892, 3.629], [8.578, 0.884, 4.697], [2.619, 2.042, 6.729], [7.514, 1.33, 2.094], [6.946, 0.357, 3.037], [5.055, 7.69, 0.61], [0.066, 7.685, 7.596], [5.121, 4.52, 5.856], [6.919, 9.036, 8.316], [4.486, 2.89, 9.285], [5.879, 8.387, 7.768], [8.001, 3.074, 3.806], [3.311, 1.053, 2.765], [5.781, 3.223, 0.673], [4.113, 7.037, 1.46], [9.052, 6.736, 8.669], [0.577, 3.246, 7.538], [7.181, 8.917, 0.435], [5.049, 7.556, 8.582], [4.709, 3.424, 6.796], [4.174, 7.194, 2.805], [2.901, 9.214, 9.136], [2.061, 2.369, 9.213], [2.174, 7.922, 8.819], [1.979, 2.965, 7.798], [5.252, 7.922, 3.409], [7.541, 2.795, 2.384], [0.63, 5.434, 8.785], [6.021, 8.823, 2.564], [3.678, 2.701, 5.965], [7.705, 0.919, 0.827], [7.158, 0.483, 4.529], [6.209, 1.605, 4.872], [3.342, 6.179, 4.929], [6.746, 2.9, 4.613], [0.064, 9.217, 5.23], [7.797, 4.41, 7.728], [3.077, 3.692, 5.02]], "H": [[5.284, 1.418, 4.318], [1.589, 8.086, 4.474], [4.822, 8.023, 6.001], [7.079, 6.633, 6.757], [3.198, 8.746, 4.666], [5.567, 2.796, 7.052], [1.939, 2.619, 2.391], [3.032, 3.958, 0.88], [3.978, 6.577, 7.025], [5.334, 0.426, 0.82], [3.104, 8.891, 6.693], [1.111, 0.702, 8.393], [4.42, 4.719, 3.813], [1.179, 2.761, 0.381], [3.664, 0.163, 8.408], [4.233, 0.673, 2.337], [6.637, 6.16, 0.05], [3.538, 1.248, 3.815], [8.477, 0.598, 7.075], [2.081, 8.742, 1.921], [3.423, 9.176, 0.764], [1.398, 4.153, 0.916], [1.76, 6.022, 7.167], [5.807, 5.109, 8.074], [0.929, 6.344, 5.833], [0.023, 2.522, 6.966], [0.348, 4.218, 5.518], [2.782, 4.463, 6.687], [5.171, 0.339, 6.319], [4.965, 5.219, 0.26], [4.134, 1.925, 5.361], [5.386, 2.898, 2.779], [4.872, 8.464, 4.271], [8.0, 3.124, 6.145], [1.436, 7.855, 0.315], [4.612, 1.921, 8.77], [5.326, 5.426, 6.395], [5.941, 1.602, 5.916], [2.447, 6.094, 5.523], [1.52, 4.281, 3.75], [1.191, 0.66, 0.806], [0.018, 2.762, 1.371], [5.226, 5.341, 2.504], [5.645, 6.591, 5.483], [3.999, 6.856, 5.445], [3.531, 3.148, 2.794], [3.045, 1.203, 7.244], [9.174, 1.772, 8.889], [6.96, 1.438, 7.104], [1.266, 0.473, 3.049]], "Si": [[8.57, 7.541, 3.11], [7.436, 5.917, 1.684], [7.381, 3.26, 9.155], [8.528, 7.804, 5.983], [6.551, 6.976, 4.416], [7.429, 6.134, 8.11], [8.573, 7.713, 0.862]]}}, "run_times": ["melt and quenches on learned NEPs in LAMMPS, and an anneal on PET-MAD-S 1.6, 6 runs (134 to 136 atoms): 8,979 to 10,119 s each on 4 vCPUs (AMD EPYC).", "r²SCAN+rVV10 relaxation in VASP, 6 runs (134 to 136 atoms): 430 to 1,567 s each on 16 vCPUs (AMD EPYC, Intel Xeon).", "r²SCAN response to a field in VASP (135 atoms): 925 s on 16 vCPUs (Intel Xeon).", "r²SCAN+rVV10 force constants in VASP (135 atoms): 558 s on 16 vCPUs (Intel Xeon).", "r²SCAN+rVV10 elastic constants in VASP, 6 runs (134 to 136 atoms): 525 to 1,120 s each on 16 vCPUs (AMD EPYC, Intel Xeon).", "HSE06 levels in VASP, 4 runs (134 to 136 atoms): 105 to 432 s each on 16 vCPUs (AMD EPYC, Intel Xeon).", "r²SCAN optical spectrum in VASP, 4 runs (134 to 136 atoms): 303 to 414 s each on 16 vCPUs (AMD EPYC, Intel Xeon).", "r²SCAN response to a field in VASP, with no result, 3 runs: 42 to 67 s each on 16 vCPUs (AMD EPYC, Intel Xeon)."]}